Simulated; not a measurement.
{"formula": "NaCuTiSeS2", "space_group": "Cmcm", "property": "plasma frequency and Fermi velocity", "method": {"name": "r²SCAN", "program": "The DFT code and BoltzTraP2 26.3.1", "known_error": "In our tests on 28 metals, its plasma frequencies missed the measured ones by 13% in the median and were mostly too high, most of all in the magnets Fe and FeSn, at 1.7 and 2.6 times the measured."}, "notes": ["BoltzTraP2 interpolated the bands from 1085 irreducible k-points. The sums over the Fermi surface are at 300 K, without spin–orbit coupling. The plasma frequency is Drude's, unscreened. All electrons are taken to have one mean free path λ, which isn't calculated. Correlations that make electrons heavier are left out.", "The remaining notes are on the crystal's structure and ground state.", "r²SCAN puts Cu's and Ag's filled d levels too high, so such a compound's gap is typically 0.6 to 1.1 eV too narrow, and can close."], "caution": "Some of these results are doubtful; see the notes after them.", "values": {"plasma_frequency_eV": 0.83, "rms_fermi_velocity_1e5_m_per_s": 1.87, "resistivity_times_mean_free_path_1e-16_ohm_m2": 156, "lowest_plasma_frequency_eV": 0.22, "highest_plasma_frequency_eV": 1.29, "resistivity_times_mean_free_path_along_best_axis_1e-16_ohm_m2": 65.4, "resistivity_times_mean_free_path_along_worst_axis_1e-16_ohm_m2": null}, "structure": {"cell": {"a": 3.573, "b": 13.261, "c": 9.717}, "sites": [["Na", "4c", 0, 0.233, 0.25], ["Cu", "4c", 0, 0.5322, 0.25], ["Ti", "4a", 0, 0, 0], ["Se", "4c", 0, 0.9135, 0.25], ["S", "8f", 0, 0.3786, 0.5559]], "relaxed_in": "r²SCAN", "starting_structure": "a calculated one from the Open Quantum Materials Database"}, "ground_state": {"method": "r²SCAN", "program": "dft", "energy_above_hull_meV_per_atom": 33, "magnetic_order": "none"}, "notes_on_the_results": {"notes": ["The plasma frequency is 1.29 eV along a, 0.61 along c and 0.22 along b, with a root mean square of 0.83. On their own k-mesh, these sums have 0.15 states per eV and atom at the Fermi level.", "The resistivity times λ is 65.4 × 10⁻¹⁶ Ω m² along a, 344 along c and 1000 along b, with a harmonic mean of 156. A product of over 999 isn't given as a value, since it is only rough, and the k-mesh's noise can make it far too low.", "In this method it has few carriers, whose number rests on a slight overlap of the bands, so these figures are only rough."]}, "run_times": {"this_property": ["r²SCAN single point with band energies, 7 runs (12 atoms, 180 k-points): from 11 s (bands at 168 k-points) to 36 s (bands at 1,085 k-points) on 16 vCPUs (Intel Xeon), summing to 2.3 min.", "BoltzTraP2, band interpolation and Boltzmann transport, 4 runs (12 atoms, 5 bands): from 2 s (88 irreducible k-points) to 8 s (1,085 irreducible k-points) on 4 vCPUs (AMD EPYC), summing to 17 s.", "Together these used 38 vCPU-minutes."]}}